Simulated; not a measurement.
{"formula": "Sb2O3", "space_group": "C2/m", "property": "one free layer's structure and bands, and the energy to peel it off the crystal", "method": {"name": "r²SCAN+rVV10, with HSE06 for the gap that is marked so", "program": "dft", "known_error": "In our tests its exfoliation energies lay within the wide scatter of measurements for three crystals and 35% under the one measurement for a fourth, the gaps of 11 monolayers were on average a fifth narrower than tunnelling spectra give on a substrate (which itself narrows them), and the ionisation energies of three dichalcogenides were within 0.15 eV of the usual values on a substrate, so that with the narrow gaps their affinities came out 0.4 to 0.6 eV too large, while wide-gap BN's ionisation energy was 1.5 eV too small. Those tests were all without HSE06."}, "notes": ["Here k is in the reciprocal vectors of the layer's cell.", "The layer's other figures leave out spin–orbit coupling.", "The layer was relaxed with about 14 Å of vacuum between its images, keeping its symmetry, and wasn't tested for distortions or unstable vibrations. Its cell is converged to about 0.3% by its stress, with any steps made between relaxations in fixed cells.", "The space group and the ground state are the bulk crystal's, as are the sizes of the errors in the later notes, though their warnings about the method hold for the layer too.", "The remaining notes are on the crystal's structure and ground state.", "The gap in r²SCAN+rVV10 is typically 20 to 30% too narrow, by our tests."], "caution": "Some of these results are doubtful; see the notes after them.", "values": {"exfoliation_energy_meV_per_Å2": 18.3, "exfoliation_energy_meV_per_atom": 75, "layer_band_gap_eV": 3.75, "layer_gap_is_direct": false, "layer_least_direct_gap_eV": 4.42, "layer_valence_top_at": "Γ", "layer_conduction_bottom_at": "k = (0, 0.5)", "layer_band_gap_hse06_eV": 4.37, "layer_band_gap_with_spin_orbit_eV": 3.74, "layer_ionisation_energy_eV": 5.43, "layer_electron_affinity_eV": 1.67, "layer_magnetic_order": "none", "layer_thickness_between_outermost_nuclei_Å": 2.06, "layer_strain_when_freed_percent": {"least": -1.0, "greatest": 0.2}, "layer_spacing_in_the_crystal_Å": 4.38, "shortest_contact_between_layers_Å": 3.62}, "structure": {"free_layer": {"layer_group_in_its_standard_setting": "c2/m11", "cell": {"a": 4.151, "b": 5.291, "gamma": 113.1}, "columns": ["element", "x", "y", "height_Å"], "atoms": [["Sb", 0.8333, 0.6666, -1.029], ["Sb", 0.1667, 0.3334, 1.029], ["O", 0.3004, 0.6007, -0.488], ["O", 0.0, 0.0, 0.0], ["O", 0.6996, 0.3993, 0.488]], "relaxed_in": "r²SCAN+rVV10"}, "bulk_crystal": {"cell": {"a": 9.035, "b": 4.144, "c": 5.804, "beta": 124.77}, "sites": [["Sb", "4i", 0.2563, 0, 0.2793], ["O", "2a", 0, 0, 0], ["O", "4i", 0.2533, 0, 0.6218]], "relaxed_in": "r²SCAN+rVV10", "starting_structure": "a calculated one from the Alexandria database"}}, "ground_state": {"method": "r²SCAN+rVV10", "program": "dft", "energy_above_hull_meV_per_atom": 65, "magnetic_order": "none"}, "notes_on_the_results": {"notes": ["Where the edges lie is less sure than the gap, since other valleys may come close.", "In HSE06, by the DFT code, at the same positions and without spin–orbit coupling, the layer's gap is 4.37 eV, indirect by 0.39 eV. The crystal's gap in HSE06 is 2.57 eV.", "In the DFT code's r²SCAN+rVV10, the layer's gap is 3.74 eV with spin–orbit coupling and 3.75 eV without.", "The shortest contact between the crystal's layers is Sb–Sb, which may be partly a chemical bond, unlike those in the van der Waals crystals of our tests.", "The remaining notes are on the crystal's structure and ground state.", "The crystal lies 65 meV per atom above another structure of this formula, a measured one (COD 9007587) in space group Pccn, whose strongest bonds, judged by their lengths, form a three-dimensional network.", "Another structure of this formula, a measured one (COD 9007609) in space group Fd-3m, made of separate Sb₄O₆ molecules, lies 61 meV per atom below the crystal."]}, "run_times": {"this_property": ["r²SCAN+rVV10 single point, 10 runs (5 atoms): from 5 s to 14 s (both of those: 252 k-points) on 4 vCPUs, summing to 1.8 min.", "r²SCAN+rVV10 relaxation in a fixed cell, 4 runs (5 atoms, 36 k-points, cell with vacuum, 5 steps): 8 to 21 s each on 4 vCPUs (Intel Xeon), summing to 52 s.", "r²SCAN+rVV10 single point with band energies, 4 runs (5 atoms, 36 k-points, cell with vacuum): from 11 s (bands at 23 k-points) to 33 s (bands at 86 k-points) on 4 vCPUs (Intel Xeon), summing to 85 s.", "HSE06 single point with band energies, 2 runs (5 atoms): 6 s (25 k-points, bands at 7 k-points, cell with vacuum) and 9 s (108 k-points, bands at 4 k-points) on 16 vCPUs.", "r²SCAN+rVV10+SOC single point with band energies (5 atoms, 24 k-points, bands at 12 k-points, cell with vacuum): 4 s on 16 vCPUs (AMD EPYC).", "Together these used 21 vCPU-minutes."]}}